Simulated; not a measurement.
{"material": "VB on diamond(001)", "family": "contacts to diamond", "design": {"semiconductor": "diamond", "face": "(001)", "contact": "VB", "termination": null}, "name": "VB on diamond(001)", "semiconductor": "diamond", "semiconductor_face": "(001)", "contact": "VB", "contact_structure": "relaxed from COD 2107291", "contact_space_group": "Cmcm", "spin": "none, so any magnetic order is left out", "terminating_element": null, "segregated_element": null, "method": "Periodic cells of alternating semiconductor and contact, each with two interfaces and its own orientation of the contact, which takes the strain. The learned potential PET-MAD chose each cell's endings and arrangement. Our DFT code then relaxed all but the semiconductor's middle in r²SCAN (PAW, 480 eV). A barrier joins r²SCAN's Fermi level to the bulk's HSE06 band edges through the electrostatic potential in that middle, with spin–orbit coupling in the valence edge. It and the interface energy are means of the cell's two interfaces. The interface energy is against the bulk semiconductor and the strained contact, whose strain energy is the learned potential's, at the chemical potentials given, and against the pure element for any added atoms. A relaxation has settled once its forces are under 0.12 eV/Å and the next step promises under 0.03 eV, or once they are under 0.35 eV/Å and two steps have gained under 0.03 eV.", "check_against_measurements": {"summary": "This method failed its comparison with measurements on such contacts. Against published hole barriers of 38 contacts on bare or terminated diamond, it was 0.62 eV off (root mean square), and 0.31 eV too high on average. The difference between two contacts or terminations was 0.66 eV off, which ties with the 0.67 eV of predicting none. Compounds and interface energies are unchecked. That comparison came before terminated faces were made to keep their order, and a rerun of most of those cases was no better. The calculated gap is 5.30 eV, against a measured 5.47 (as quoted by Baumann and Nemanich, Journal of Applied Physics 83, 2072, 1998). So these values are this method's, and aren't known to be a real contact's.", "properties": {}}, "notes": ["every interface is clean and at 0 K; the search lets the outer 3 to 4 Å of each crystal mix, which for a reactive metal can take up most or all of the contact, as that may be only 11 Å thick", "the search is short and can miss the lowest arrangement, and the barriers have no image lowering or band bending", "the k-mesh is shifted to leave out the zone's centre, so states at a band's very edge aren't sampled; a negative barrier means that the Fermi level lies in the band, and its size is rough", "VASP supplied the band edges' small steps from the k-mesh to the true extrema, and the spin–orbit shift"], "electron_barrier_eV": 4.07, "hole_barrier_eV": 1.23, "hse06_band_gap_eV": 5.3, "interface_energy_J_per_m2": 4.9, "values_are": "means over the cells", "cells_without_a_result": 0, "barrier_standard_error_eV": 0.1, "barrier_standard_error_is": "from the 0.14 eV by which such a contact's cells usually scatter", "chemical_potentials_against_the_elements_eV": {"C": 0.0, "V": -0.92, "B": -0.92}, "cells": [{"contact_face": "(110)", "contact_strains_percent": [3.6, -3.4], "area_angstrom2": 38.0, "formula": "C111B24V30", "electron_barrier_eV": 3.98, "hole_barrier_eV": 1.32, "interface_energy_J_per_m2": 4.86, "rough_electron_barriers_at_the_semiconductors_upper_and_lower_faces_from_the_field_in_its_middle_eV": [3.83, 4.12], "k_mesh": [6, 4, 1], "largest_force_eV_per_angstrom": 0.334, "relaxation_settled": true, "thickest_mixed_layer_angstrom": 0.0, "contact_atoms": 54, "contact_atoms_over_3.6_angstrom_from_the_semiconductors": 29, "structure_from_the_learned_potential": {"lattice_angstrom": [[5.035, 0.0, 0.0], [0.0, 7.553, 0.0], [2.15, -0.872, 30.125]], "species": ["V", "V", "V", "B", "B", "B", "B", "B", "B", "V", "V", "V", "V", "V", "V", "C", "C", "C", "C", "C", "C", "C", "C", "C", "C", "C", "C", "C", "C", "C", "C", "C", "C", "C", "C", "C", "C", "C", "C", "C", "C", "C", "C", "C", "C", "C", "C", "C", "C", "C", "C", "C", "C", "C", "C", "C", "C", "C", "C", "C", "C", "C", "C", "C", "C", "C", "C", "C", "C", "C", "C", "C", "C", "C", "C", "C", "C", "C", "C", "C", "C", "C", "C", "C", "C", "C", "C", "C", "C", "C", "C", "C", "C", "C", "C", "C", "C", "C", "C", "C", "C", "C", "C", "C", "C", "C", "C", "C", "C", "C", "C", "C", "C", "C", "C", "C", "C", "C", "C", "C", "C", "C", "C", "C", "C", "C", "V", "V", "V", "V", "V", "V", "B", "B", "B", "B", "B", "B", "V", "V", "V", "V", "V", "V", "B", "B", "B", "B", "B", "B", "V", "V", "V", "V", "V", "V", "B", "B", "B", "B", "B", "B", "V", "V", "V"], "cartesian_positions_angstrom": [[0.93, 3.224, -11.9], [2.601, 0.689, -11.879], [4.278, 5.744, -11.876], [4.275, 1.915, -11.093], [0.925, 6.947, -11.04], [2.587, 4.453, -11.034], [2.692, 2.631, -10.761], [1.001, 5.136, -10.72], [4.372, 0.134, -10.716], [4.344, 3.865, -9.9], [0.998, 1.327, -9.844], [2.638, 6.381, -9.604], [0.074, 6.342, -9.093], [1.829, 3.702, -9.083], [3.472, 1.527, -9.066], [0.115, 2.588, -8.527], [3.734, 5.0, -8.099], [1.323, 0.1, -8.047], [3.768, 7.541, -7.942], [1.242, 5.054, -7.879], [0.007, 7.526, -7.137], [2.536, 5.05, -7.132], [4.995, 5.056, -7.129], [2.527, 7.542, -7.118], [4.657, 2.511, -7.123], [2.893, 2.511, -7.111], [2.57, 3.758, -6.246], [5.007, 1.262, -6.252], [4.977, 3.766, -6.244], [2.56, 1.277, -6.237], [2.518, 6.298, -6.21], [5.018, 6.294, -6.2], [1.253, 3.743, -5.389], [1.267, 1.284, -5.387], [1.258, 6.281, -5.337], [3.77, 6.302, -5.332], [3.786, 1.234, -5.313], [3.777, 3.803, -5.304], [1.259, 2.516, -4.468], [1.251, 5.017, -4.463], [1.262, 7.562, -4.462], [3.785, 2.516, -4.435], [3.768, 5.043, -4.431], [3.781, 7.553, -4.436], [2.518, 0.0, -3.561], [2.518, 2.518, -3.561], [2.518, 5.036, -3.561], [0.0, 0.0, -3.561], [0.0, 2.518, -3.561], [0.0, 5.036, -3.561], [2.518, 1.259, -2.67], [2.518, 3.777, -2.67], [2.518, 6.294, -2.67], [0.0, 1.259, -2.67], [0.0, 3.777, -2.67], [5.036, 6.294, -2.67], [3.777, 6.294, -1.78], [3.777, 1.259, -1.78], [3.777, 3.777, -1.78], [1.259, 6.294, -1.78], [1.259, 1.259, -1.78], [1.259, 3.777, -1.78], [3.777, 7.553, -0.89], [3.777, 2.518, -0.89], [3.777, 5.036, -0.89], [1.259, 7.553, -0.89], [1.259, 2.518, -0.89], [1.259, 5.036, -0.89], [0.0, 5.036, 0.0], [0.0, 0.0, 0.0], [0.0, 2.518, 0.0], [2.518, 5.036, 0.0], [2.518, 0.0, 0.0], [2.518, 2.518, 0.0], [0.0, 6.294, 0.89], [0.0, 1.259, 0.89], [0.0, 3.777, 0.89], [2.518, 6.294, 0.89], [2.518, 1.259, 0.89], [2.518, 3.777, 0.89], [1.259, 3.777, 1.78], [1.259, 6.294, 1.78], [1.259, 1.259, 1.78], [3.777, 3.777, 1.78], [3.777, 6.294, 1.78], [3.777, 1.259, 1.78], [1.259, 5.036, 2.67], [1.259, 7.553, 2.67], [1.259, 2.518, 2.67], [3.777, 5.036, 2.67], [3.777, 7.553, 2.67], [3.777, 2.518, 2.67], [2.518, 2.518, 3.561], [2.518, 5.036, 3.561], [2.518, 0.0, 3.561], [5.036, 2.518, 3.561], [5.036, 5.036, 3.561], [5.036, 0.0, 3.561], [2.518, 3.764, 4.435], [5.031, 3.779, 4.445], [2.514, 6.31, 4.449], [0.006, 6.304, 4.445], [2.508, 1.252, 4.459], [5.028, 1.251, 4.464], [3.761, 3.774, 5.316], [3.79, 6.3, 5.319], [1.265, 3.774, 5.319], [1.249, 6.303, 5.349], [3.769, 1.253, 5.353], [1.252, 1.256, 5.364], [3.777, 5.052, 6.173], [1.267, 5.038, 6.221], [1.264, 2.522, 6.224], [3.756, 2.504, 6.239], [3.777, 7.542, 6.26], [1.25, 0.006, 6.286], [5.014, 4.97, 7.025], [2.52, 7.467, 7.077], [2.554, 5.048, 7.107], [5.031, 2.544, 7.117], [2.513, 2.588, 7.141], [-0.004, 0.067, 7.253], [4.929, 3.822, 7.902], [2.549, 6.3, 7.942], [2.633, 3.835, 7.946], [4.986, 1.36, 8.023], [3.103, 0.551, 8.9], [4.916, 5.679, 8.911], [1.333, 2.874, 8.991], [3.889, 3.084, 9.653], [2.252, 5.524, 9.733], [0.525, 0.48, 9.738], [2.216, 1.7, 10.56], [3.896, 6.764, 10.577], [0.551, 4.234, 10.588], [3.993, 4.949, 10.865], [2.306, 7.453, 10.889], [0.595, 2.4, 10.945], [2.302, 3.629, 11.734], [3.976, 1.12, 11.748], [0.626, 6.156, 11.748], [3.076, 6.143, 12.557], [4.744, 3.628, 12.559], [1.396, 1.101, 12.569], [1.388, 4.846, 13.393], [3.064, 2.333, 13.395], [4.745, 7.367, 13.398], [1.468, 3.037, 13.745], [3.15, 0.516, 13.75], [4.826, 5.552, 13.748], [4.818, 1.741, 14.581], [1.462, 6.775, 14.582], [3.14, 4.26, 14.581], [3.915, 6.76, 15.399], [0.558, 4.245, 15.4], [2.236, 1.727, 15.399], [2.228, 5.467, 16.24], [3.906, 2.953, 16.231], [0.549, 0.429, 16.236], [2.312, 3.659, 16.588], [3.99, 1.134, 16.585], [0.63, 6.171, 16.593], [0.623, 2.365, 17.406], [2.309, 7.39, 17.416], [3.982, 4.884, 17.434]]}, "structure_relaxed_in_r2scan": {"lattice_angstrom": [[5.035, 0.0, 0.0], [0.0, 7.553, 0.0], [2.242, -0.822, 30.131]], "species": ["V", "V", "V", "B", "B", "B", "B", "B", "B", "V", "V", "V", "V", "V", "V", "C", "C", "C", "C", "C", "C", "C", "C", "C", "C", "C", "C", "C", "C", "C", "C", "C", "C", "C", "C", "C", "C", "C", "C", "C", "C", "C", "C", "C", "C", "C", "C", "C", "C", "C", "C", "C", "C", "C", "C", "C", "C", "C", "C", "C", "C", "C", "C", "C", "C", "C", "C", "C", "C", "C", "C", "C", "C", "C", "C", "C", "C", "C", "C", "C", "C", "C", "C", "C", "C", "C", "C", "C", "C", "C", "C", "C", "C", "C", "C", "C", "C", "C", "C", "C", "C", "C", "C", "C", "C", "C", "C", "C", "C", "C", "C", "C", "C", "C", "C", "C", "C", "C", "C", "C", "C", "C", "C", "C", "C", "C", "V", "V", "V", "V", "V", "V", "B", "B", "B", "B", "B", "B", "V", "V", "V", "V", "V", "V", "B", "B", "B", "B", "B", "B", "V", "V", "V", "V", "V", "V", "B", "B", "B", "B", "B", "B", "V", "V", "V"], "cartesian_positions_angstrom": [[0.868, 3.224, -11.911], [2.548, 0.685, -11.864], [4.221, 5.739, -11.888], [4.227, 1.907, -11.096], [0.871, 6.938, -11.066], [2.536, 4.461, -11.055], [2.639, 2.623, -10.767], [0.939, 5.123, -10.739], [4.324, 0.114, -10.713], [4.279, 3.856, -9.906], [0.946, 1.314, -9.866], [2.607, 6.36, -9.667], [0.07, 6.303, -9.12], [1.704, 3.69, -9.148], [3.386, 1.532, -9.047], [0.058, 2.559, -8.527], [3.749, 5.007, -8.094], [1.31, 0.067, -8.06], [3.771, 7.529, -7.949], [1.255, 5.031, -7.884], [0.014, 7.538, -7.142], [2.544, 5.055, -7.124], [5.012, 5.059, -7.124], [2.522, 7.535, -7.122], [4.632, 2.521, -7.098], [2.9, 2.506, -7.104], [2.57, 3.764, -6.252], [5.006, 1.268, -6.254], [4.985, 3.774, -6.239], [2.553, 1.265, -6.24], [2.531, 6.298, -6.209], [5.026, 6.301, -6.206], [1.264, 3.751, -5.388], [1.261, 1.282, -5.384], [1.263, 6.29, -5.345], [3.778, 6.304, -5.316], [3.78, 1.232, -5.316], [3.778, 3.804, -5.31], [1.259, 2.516, -4.47], [1.257, 5.032, -4.465], [1.259, 7.557, -4.463], [3.777, 2.519, -4.439], [3.776, 5.04, -4.433], [3.776, 7.553, -4.432], [2.518, 0.0, -3.561], [2.518, 2.518, -3.561], [2.518, 5.036, -3.561], [0.0, 0.0, -3.561], [0.0, 2.518, -3.561], [0.0, 5.036, -3.561], [2.518, 1.259, -2.67], [2.518, 3.777, -2.67], [2.518, 6.294, -2.67], [0.0, 1.259, -2.67], [0.0, 3.777, -2.67], [5.036, 6.294, -2.67], [3.777, 6.294, -1.78], [3.777, 1.259, -1.78], [3.777, 3.777, -1.78], [1.259, 6.294, -1.78], [1.259, 1.259, -1.78], [1.259, 3.777, -1.78], [3.777, 7.553, -0.89], [3.777, 2.518, -0.89], [3.777, 5.036, -0.89], [1.259, 7.553, -0.89], [1.259, 2.518, -0.89], [1.259, 5.036, -0.89], [0.0, 5.036, 0.0], [0.0, 0.0, 0.0], [0.0, 2.518, 0.0], [2.518, 5.036, 0.0], [2.518, 0.0, 0.0], [2.518, 2.518, 0.0], [0.0, 6.294, 0.89], [0.0, 1.259, 0.89], [0.0, 3.777, 0.89], [2.518, 6.294, 0.89], [2.518, 1.259, 0.89], [2.518, 3.777, 0.89], [1.259, 3.777, 1.78], [1.259, 6.294, 1.78], [1.259, 1.259, 1.78], [3.777, 3.777, 1.78], [3.777, 6.294, 1.78], [3.777, 1.259, 1.78], [1.259, 5.036, 2.67], [1.259, 7.553, 2.67], [1.259, 2.518, 2.67], [3.777, 5.036, 2.67], [3.777, 7.553, 2.67], [3.777, 2.518, 2.67], [2.518, 2.518, 3.561], [2.518, 5.036, 3.561], [2.518, 0.0, 3.561], [5.036, 2.518, 3.561], [5.036, 5.036, 3.561], [5.036, 0.0, 3.561], [2.513, 3.77, 4.439], [5.035, 3.773, 4.447], [2.512, 6.307, 4.454], [0.001, 6.298, 4.443], [2.506, 1.255, 4.463], [5.03, 1.259, 4.458], [3.764, 3.781, 5.313], [3.789, 6.317, 5.312], [1.267, 3.77, 5.335], [1.244, 6.295, 5.358], [3.772, 1.243, 5.336], [1.248, 1.262, 5.372], [3.775, 5.09, 6.151], [1.248, 5.007, 6.239], [1.268, 2.542, 6.266], [3.763, 2.485, 6.205], [3.785, 7.548, 6.254], [1.242, 0.0, 6.288], [4.978, 5.0, 7.036], [2.519, 7.478, 7.067], [2.568, 5.048, 7.095], [4.993, 2.533, 7.122], [2.554, 2.543, 7.15], [-0.0, 0.078, 7.232], [4.633, 3.832, 7.882], [2.508, 6.292, 7.952], [2.938, 3.823, 7.92], [4.978, 1.361, 8.048], [3.072, 0.595, 8.855], [4.997, 5.728, 8.92], [1.386, 2.904, 8.946], [3.914, 3.143, 9.789], [2.27, 5.618, 9.764], [0.566, 0.563, 9.764], [2.257, 1.764, 10.558], [3.954, 6.841, 10.573], [0.604, 4.291, 10.591], [4.054, 5.036, 10.887], [2.358, 7.529, 10.906], [0.645, 2.481, 10.947], [2.361, 3.695, 11.735], [4.024, 1.187, 11.745], [0.687, 6.225, 11.767], [3.112, 6.215, 12.573], [4.79, 3.701, 12.578], [1.432, 1.174, 12.574], [1.435, 4.908, 13.407], [3.108, 2.388, 13.404], [4.787, 7.423, 13.407], [1.516, 3.101, 13.756], [3.194, 0.582, 13.757], [4.874, 5.621, 13.759], [4.87, 1.796, 14.579], [1.515, 6.834, 14.589], [3.192, 4.315, 14.583], [3.952, 6.822, 15.41], [0.592, 4.306, 15.404], [2.274, 1.788, 15.41], [2.268, 5.518, 16.235], [3.949, 3.003, 16.228], [0.588, 0.481, 16.244], [2.355, 3.721, 16.58], [4.034, 1.189, 16.586], [0.675, 6.23, 16.592], [0.675, 2.417, 17.405], [2.354, 7.437, 17.42], [4.032, 4.927, 17.418]]}}, {"contact_face": "(111)", "contact_strains_percent": [-0.3, -3.3], "area_angstrom2": 50.7, "formula": "C160B36V36", "electron_barrier_eV": 4.15, "hole_barrier_eV": 1.14, "interface_energy_J_per_m2": 4.94, "k_mesh": [6, 4, 1], "largest_force_eV_per_angstrom": 0.267, "relaxation_settled": true, "thickest_mixed_layer_angstrom": 0.0, "contact_atoms": 72, "contact_atoms_over_3.6_angstrom_from_the_semiconductors": 48, "structure_from_the_learned_potential": {"lattice_angstrom": [[-5.035, 0.0, 0.0], [-2.518, -10.071, 0.0], [1.697, -2.097, 30.854]], "species": ["B", "B", "B", "V", "V", "V", "V", "V", "V", "B", "B", "B", "B", "B", "B", "V", "V", "V", "V", "V", "V", "B", "B", "B", "C", "C", "C", "C", "C", "C", "C", "C", "C", "C", "C", "C", "C", "C", "C", "C", "C", "C", "C", "C", "C", "C", "C", "C", "C", "C", "C", "C", "C", "C", "C", "C", "C", "C", "C", "C", "C", "C", "C", "C", "C", "C", "C", "C", "C", "C", "C", "C", "C", "C", "C", "C", "C", "C", "C", "C", "C", "C", "C", "C", "C", "C", "C", "C", "C", "C", "C", "C", "C", "C", "C", "C", "C", "C", "C", "C", "C", "C", "C", "C", "C", "C", "C", "C", "C", "C", "C", "C", "C", "C", "C", "C", "C", "C", "C", "C", "C", "C", "C", "C", "C", "C", "C", "C", "C", "C", "C", "C", "C", "C", "C", "C", "C", "C", "C", "C", "C", "C", "C", "C", "C", "C", "C", "C", "C", "C", "C", "C", "C", "C", "C", "C", "C", "C", "C", "C", "C", "C", "C", "C", "C", "C", "C", "C", "C", "C", "C", "C", "C", "C", "C", "C", "C", "C", "C", "C", "C", "C", "C", "C", "B", "B", "B", "V", "V", "V", "V", "V", "V", "B", "B", "B", "B", "B", "B", "V", "V", "V", "V", "V", "V", "B", "B", "B", "B", "B", "B", "V", "V", "V", "V", "V", "V", "B", "B", "B", "B", "B", "B", "V", "V", "V", "V", "V", "V", "B", "B", "B"], "cartesian_positions_angstrom": [[-2.961, -9.497, -14.046], [-5.469, -6.141, -14.048], [-2.954, -2.781, -14.05], [-2.192, -4.849, -13.894], [-4.702, -1.494, -13.883], [-4.703, -8.208, -13.872], [-4.644, -4.139, -13.448], [-2.134, -0.786, -13.438], [-2.136, -7.501, -13.397], [-1.378, -2.851, -13.321], [-6.422, -9.56, -13.31], [-3.887, -6.2, -13.269], [-1.301, -4.111, -12.092], [-3.822, -0.727, -12.067], [-3.825, -7.451, -12.029], [-5.58, -6.182, -11.834], [-3.043, -9.55, -11.786], [-2.971, -2.812, -11.744], [-5.477, -2.118, -11.458], [-5.582, -8.768, -11.435], [-3.019, -5.387, -11.381], [-4.858, -4.135, -11.25], [-2.336, -0.763, -11.227], [-2.424, -7.494, -10.987], [-2.571, -3.744, -9.825], [-2.502, -1.336, -9.811], [-2.473, -8.682, -9.812], [-5.046, -3.646, -9.793], [-5.04, -1.37, -9.729], [-2.488, -6.398, -9.735], [-5.037, -6.763, -9.722], [-4.98, -8.368, -9.611], [-1.294, -3.78, -8.983], [-3.772, -1.268, -8.954], [-3.785, -3.733, -8.932], [-1.262, -1.289, -8.916], [-3.765, -6.366, -8.91], [-6.288, -6.378, -8.89], [-3.728, -8.749, -8.894], [-6.275, -8.76, -8.889], [-6.282, -5.059, -8.056], [-3.793, -5.044, -8.056], [-6.282, -10.056, -8.034], [-3.777, -10.059, -8.04], [-1.28, -2.537, -8.007], [-3.77, -2.513, -7.999], [-6.313, -7.558, -7.921], [-3.73, -7.556, -7.933], [-2.515, -5.053, -7.161], [-2.518, -10.081, -7.136], [-5.038, -5.044, -7.149], [-5.033, -10.063, -7.137], [-5.04, -2.522, -7.128], [-2.525, -2.512, -7.116], [-5.019, -7.554, -7.082], [-2.514, -7.552, -7.06], [-5.038, -1.266, -6.234], [-2.519, -3.792, -6.257], [-5.035, -3.786, -6.246], [-2.518, -1.25, -6.229], [-5.036, -6.287, -6.221], [-5.03, -8.821, -6.222], [-2.511, -8.823, -6.219], [-2.514, -6.284, -6.215], [-1.258, -1.259, -5.336], [-3.777, -3.785, -5.355], [-3.78, -1.246, -5.34], [-1.26, -3.779, -5.357], [-6.292, -6.283, -5.331], [-6.29, -8.824, -5.336], [-3.773, -8.82, -5.336], [-3.778, -6.286, -5.331], [-3.779, -2.518, -4.459], [-1.261, -2.526, -4.453], [-6.292, -7.556, -4.45], [-3.778, 0.006, -4.442], [-1.254, -5.031, -4.451], [-3.776, -5.035, -4.448], [-3.78, -7.557, -4.444], [-1.262, 0.002, -4.447], [-5.036, -10.071, -3.561], [-5.036, -7.553, -3.561], [-5.036, -5.036, -3.561], [-2.518, -10.071, -3.561], [-2.518, -7.553, -3.561], [-2.518, -5.036, -3.561], [-2.518, -2.518, -3.561], [-5.036, -2.518, -3.561], [-5.036, -8.812, -2.67], [-5.036, -6.294, -2.67], [-5.036, -3.777, -2.67], [-2.518, -8.812, -2.67], [-2.518, -6.294, -2.67], [-2.518, -3.777, -2.67], [-2.518, -1.259, -2.67], [-5.036, -1.259, -2.67], [-1.259, -1.259, -1.78], [-3.777, -8.812, -1.78], [-3.777, -6.294, -1.78], [-3.777, -1.259, -1.78], [-6.294, -8.812, -1.78], [-6.294, -6.294, -1.78], [-1.259, -3.777, -1.78], [-3.777, -3.777, -1.78], [-3.777, -10.071, -0.89], [-3.777, -7.553, -0.89], [-3.777, -5.036, -0.89], [-3.777, 0.0, -0.89], [-6.294, -7.553, -0.89], [-6.294, -5.036, -0.89], [-1.259, -2.518, -0.89], [-3.777, -2.518, -0.89], [-5.036, -2.518, 0.0], [-2.518, -10.071, 0.0], [-2.518, -7.553, 0.0], [-2.518, -2.518, 0.0], [-5.036, -10.071, 0.0], [-5.036, -7.553, 0.0], [-5.036, -5.036, 0.0], [-2.518, -5.036, 0.0], [-5.036, -1.259, 0.89], [-2.518, -8.812, 0.89], [-2.518, -6.294, 0.89], [-2.518, -1.259, 0.89], [-5.036, -8.812, 0.89], [-5.036, -6.294, 0.89], [-5.036, -3.777, 0.89], [-2.518, -3.777, 0.89], [-3.777, -3.777, 1.78], [-3.777, -1.259, 1.78], [-6.294, -8.812, 1.78], [-1.259, -3.777, 1.78], [-1.259, -1.259, 1.78], [-3.777, -8.812, 1.78], [-3.777, -6.294, 1.78], [-6.294, -6.294, 1.78], [-3.777, -2.518, 2.67], [-6.294, -10.071, 2.67], [-6.294, -7.553, 2.67], [-1.259, -2.518, 2.67], [-3.777, -10.071, 2.67], [-3.777, -7.553, 2.67], [-3.777, -5.036, 2.67], [-1.259, -5.036, 2.67], [-2.518, -5.036, 3.561], [-2.518, -2.518, 3.561], [-5.036, -10.071, 3.561], [-5.036, -5.036, 3.561], [-5.036, -2.518, 3.561], [-2.518, -10.071, 3.561], [-2.518, -7.553, 3.561], [-5.036, -7.553, 3.561], [-2.524, -6.294, 4.397], [-5.046, -6.294, 4.421], [-5.038, -1.258, 4.444], [-2.52, -1.259, 4.446], [-5.034, -8.806, 4.476], [-5.043, -3.784, 4.474], [-2.527, -3.778, 4.476], [-2.515, -8.813, 4.487], [-3.756, -6.298, 5.255], [-6.342, -6.294, 5.264], [-1.25, -1.248, 5.328], [-3.785, -1.264, 5.321], [-3.787, -8.796, 5.383], [-3.796, -3.797, 5.374], [-1.264, -3.796, 5.37], [-6.273, -8.806, 5.385], [-3.777, -7.478, 6.224], [-3.796, -5.099, 6.226], [-1.308, -5.101, 6.233], [-1.268, -2.497, 6.249], [-6.304, -7.484, 6.246], [-3.764, -0.04, 6.262], [-3.787, -2.508, 6.274], [-1.23, 0.001, 6.307], [-5.092, -5.47, 6.956], [-2.526, -2.392, 7.062], [-5.025, -7.084, 7.057], [-2.546, -7.468, 7.073], [-2.506, -0.141, 7.125], [-5.055, -2.437, 7.14], [-2.564, -5.159, 7.152], [-4.982, -0.045, 7.15], [-2.602, -6.357, 8.321], [-5.206, -3.02, 8.557], [-5.205, -9.718, 8.583], [-7.039, -8.466, 8.717], [-4.473, -5.087, 8.77], [-2.061, -1.666, 8.793], [-4.573, -0.97, 9.074], [-1.98, -4.3, 9.12], [-4.478, -7.67, 9.165], [-6.236, -6.4, 9.365], [-3.722, -3.054, 9.397], [-3.727, -9.74, 9.426], [-6.171, -7.65, 10.603], [-3.637, -4.29, 10.641], [-1.129, -0.929, 10.653], [-2.888, -6.35, 10.733], [-5.408, -2.994, 10.773], [-5.415, -9.712, 10.784], [-5.355, -5.642, 11.208], [-2.84, -2.285, 11.216], [-2.831, -9.002, 11.227], [-4.588, -0.999, 11.382], [-2.063, -4.354, 11.379], [-4.589, -7.71, 11.381], [-2.016, -5.608, 12.663], [-4.533, -2.249, 12.675], [-4.532, -8.96, 12.676], [-3.765, -4.314, 12.847], [-1.248, -0.952, 12.856], [-6.287, -7.667, 12.84], [-3.716, -6.964, 13.279], [-1.198, -3.608, 13.281], [-3.718, -0.251, 13.289], [-5.47, -5.672, 13.443], [-2.952, -2.314, 13.45], [-2.952, -9.027, 13.456], [-5.41, -6.922, 14.732], [-2.892, -3.563, 14.736], [-0.374, -0.206, 14.745], [-2.126, -5.626, 14.899], [-4.646, -2.268, 14.907], [-4.645, -8.984, 14.909], [-7.11, -8.28, 15.349], [-4.596, -4.924, 15.333], [-2.079, -1.563, 15.341], [-3.829, -6.988, 15.512], [-1.311, -3.628, 15.512], [-3.829, -0.269, 15.525]]}, "structure_relaxed_in_r2scan": {"lattice_angstrom": [[-5.035, 0.0, 0.0], [-2.518, -10.071, 0.0], [1.685, -2.168, 30.889]], "species": ["B", "B", "B", "V", "V", "V", "V", "V", "V", "B", "B", "B", "B", "B", "B", "V", "V", "V", "V", "V", "V", "B", "B", "B", "C", "C", "C", "C", "C", "C", "C", "C", "C", "C", "C", "C", "C", "C", "C", "C", "C", "C", "C", "C", "C", "C", "C", "C", "C", "C", "C", "C", "C", "C", "C", "C", "C", "C", "C", "C", "C", "C", "C", "C", "C", "C", "C", "C", "C", "C", "C", "C", "C", "C", "C", "C", "C", "C", "C", "C", "C", "C", "C", "C", "C", "C", "C", "C", "C", "C", "C", "C", "C", "C", "C", "C", "C", "C", "C", "C", "C", "C", "C", "C", "C", "C", "C", "C", "C", "C", "C", "C", "C", "C", "C", "C", "C", "C", "C", "C", "C", "C", "C", "C", "C", "C", "C", "C", "C", "C", "C", "C", "C", "C", "C", "C", "C", "C", "C", "C", "C", "C", "C", "C", "C", "C", "C", "C", "C", "C", "C", "C", "C", "C", "C", "C", "C", "C", "C", "C", "C", "C", "C", "C", "C", "C", "C", "C", "C", "C", "C", "C", "C", "C", "C", "C", "C", "C", "C", "C", "C", "C", "C", "C", "B", "B", "B", "V", "V", "V", "V", "V", "V", "B", "B", "B", "B", "B", "B", "V", "V", "V", "V", "V", "V", "B", "B", "B", "B", "B", "B", "V", "V", "V", "V", "V", "V", "B", "B", "B", "B", "B", "B", "V", "V", "V", "V", "V", "V", "B", "B", "B"], "cartesian_positions_angstrom": [[-2.967, -9.457, -14.058], [-5.477, -6.101, -14.089], [-2.964, -2.739, -14.077], [-2.216, -4.802, -13.931], [-4.719, -1.449, -13.903], [-4.717, -8.166, -13.902], [-4.657, -4.098, -13.468], [-2.144, -0.754, -13.451], [-2.139, -7.451, -13.418], [-1.395, -2.822, -13.327], [-6.433, -9.523, -13.309], [-3.904, -6.164, -13.294], [-1.322, -4.102, -12.106], [-3.839, -0.699, -12.072], [-3.84, -7.426, -12.054], [-5.599, -6.157, -11.896], [-3.046, -9.5, -11.779], [-3.006, -2.791, -11.794], [-5.5, -2.093, -11.443], [-5.589, -8.7, -11.412], [-3.039, -5.389, -11.395], [-4.888, -4.133, -11.244], [-2.358, -0.729, -11.216], [-2.466, -7.468, -11.003], [-2.566, -3.708, -9.822], [-2.496, -1.356, -9.805], [-2.496, -8.683, -9.813], [-5.03, -3.678, -9.79], [-5.039, -1.358, -9.728], [-2.506, -6.386, -9.728], [-5.07, -6.796, -9.755], [-5.003, -8.395, -9.603], [-1.282, -3.771, -8.985], [-3.768, -1.271, -8.956], [-3.79, -3.746, -8.934], [-1.259, -1.29, -8.917], [-3.79, -6.366, -8.929], [-6.302, -6.376, -8.9], [-3.747, -8.749, -8.888], [-6.291, -8.76, -8.886], [-6.285, -5.055, -8.065], [-3.798, -5.055, -8.058], [-6.281, -10.061, -8.049], [-3.781, -10.054, -8.042], [-1.266, -2.538, -8.003], [-3.778, -2.518, -8.0], [-6.33, -7.557, -7.924], [-3.741, -7.548, -7.936], [-2.52, -5.047, -7.161], [-2.516, -10.073, -7.147], [-5.039, -5.04, -7.151], [-5.035, -10.066, -7.14], [-5.039, -2.521, -7.124], [-2.521, -2.517, -7.124], [-5.035, -7.561, -7.084], [-2.523, -7.55, -7.056], [-5.033, -1.257, -6.237], [-2.516, -3.784, -6.25], [-5.035, -3.783, -6.244], [-2.516, -1.256, -6.236], [-5.038, -6.292, -6.228], [-5.031, -8.822, -6.217], [-2.514, -8.824, -6.214], [-2.52, -6.284, -6.216], [-1.258, -1.262, -5.345], [-3.774, -3.784, -5.354], [-3.774, -1.258, -5.343], [-1.258, -3.789, -5.353], [-6.296, -6.281, -5.336], [-6.292, -8.823, -5.333], [-3.772, -8.821, -5.331], [-3.78, -6.285, -5.337], [-3.776, -2.524, -4.457], [-1.259, -2.528, -4.458], [-6.295, -7.553, -4.452], [-3.776, -0.003, -4.446], [-1.258, -5.034, -4.445], [-3.778, -5.034, -4.451], [-3.776, -7.552, -4.449], [-1.259, -0.005, -4.45], [-5.036, -10.071, -3.561], [-5.036, -7.553, -3.561], [-5.036, -5.036, -3.561], [-2.518, -10.071, -3.561], [-2.518, -7.553, -3.561], [-2.518, -5.036, -3.561], [-2.518, -2.518, -3.561], [-5.036, -2.518, -3.561], [-5.036, -8.812, -2.67], [-5.036, -6.294, -2.67], [-5.036, -3.777, -2.67], [-2.518, -8.812, -2.67], [-2.518, -6.294, -2.67], [-2.518, -3.777, -2.67], [-2.518, -1.259, -2.67], [-5.036, -1.259, -2.67], [-1.259, -1.259, -1.78], [-3.777, -8.812, -1.78], [-3.777, -6.294, -1.78], [-3.777, -1.259, -1.78], [-6.294, -8.812, -1.78], [-6.294, -6.294, -1.78], [-1.259, -3.777, -1.78], [-3.777, -3.777, -1.78], [-3.777, -10.071, -0.89], [-3.777, -7.553, -0.89], [-3.777, -5.036, -0.89], [-3.777, 0.0, -0.89], [-6.294, -7.553, -0.89], [-6.294, -5.036, -0.89], [-1.259, -2.518, -0.89], [-3.777, -2.518, -0.89], [-5.036, -2.518, 0.0], [-2.518, -10.071, 0.0], [-2.518, -7.553, 0.0], [-2.518, -2.518, 0.0], [-5.036, -10.071, 0.0], [-5.036, -7.553, 0.0], [-5.036, -5.036, 0.0], [-2.518, -5.036, 0.0], [-5.036, -1.259, 0.89], [-2.518, -8.812, 0.89], [-2.518, -6.294, 0.89], [-2.518, -1.259, 0.89], [-5.036, -8.812, 0.89], [-5.036, -6.294, 0.89], [-5.036, -3.777, 0.89], [-2.518, -3.777, 0.89], [-3.777, -3.777, 1.78], [-3.777, -1.259, 1.78], [-6.294, -8.812, 1.78], [-1.259, -3.777, 1.78], [-1.259, -1.259, 1.78], [-3.777, -8.812, 1.78], [-3.777, -6.294, 1.78], [-6.294, -6.294, 1.78], [-3.777, -2.518, 2.67], [-6.294, -10.071, 2.67], [-6.294, -7.553, 2.67], [-1.259, -2.518, 2.67], [-3.777, -10.071, 2.67], [-3.777, -7.553, 2.67], [-3.777, -5.036, 2.67], [-1.259, -5.036, 2.67], [-2.518, -5.036, 3.561], [-2.518, -2.518, 3.561], [-5.036, -10.071, 3.561], [-5.036, -5.036, 3.561], [-5.036, -2.518, 3.561], [-2.518, -10.071, 3.561], [-2.518, -7.553, 3.561], [-5.036, -7.553, 3.561], [-2.522, -6.299, 4.404], [-5.036, -6.294, 4.424], [-5.034, -1.259, 4.445], [-2.516, -1.255, 4.448], [-5.031, -8.811, 4.474], [-5.044, -3.783, 4.47], [-2.524, -3.777, 4.479], [-2.515, -8.803, 4.491], [-3.748, -6.294, 5.27], [-6.332, -6.299, 5.268], [-1.252, -1.246, 5.326], [-3.777, -1.268, 5.322], [-3.789, -8.796, 5.392], [-3.797, -3.796, 5.378], [-1.26, -3.798, 5.376], [-6.268, -8.804, 5.387], [-3.768, -7.478, 6.238], [-3.789, -5.091, 6.229], [-1.298, -5.105, 6.226], [-1.264, -2.488, 6.243], [-6.285, -7.483, 6.255], [-3.768, -0.043, 6.258], [-3.788, -2.512, 6.281], [-1.238, -0.011, 6.306], [-5.079, -5.454, 6.946], [-2.518, -2.413, 7.055], [-5.005, -7.06, 7.09], [-2.529, -7.47, 7.064], [-2.525, -0.109, 7.115], [-5.061, -2.415, 7.132], [-2.547, -5.16, 7.154], [-4.99, -0.083, 7.147], [-2.571, -6.382, 8.336], [-5.195, -3.046, 8.545], [-5.181, -9.716, 8.57], [-7.027, -8.459, 8.725], [-4.478, -5.142, 8.748], [-2.052, -1.685, 8.771], [-4.547, -0.986, 9.123], [-1.987, -4.349, 9.11], [-4.471, -7.693, 9.225], [-6.23, -6.422, 9.384], [-3.713, -3.076, 9.401], [-3.713, -9.746, 9.433], [-6.165, -7.684, 10.624], [-3.636, -4.323, 10.64], [-1.121, -0.954, 10.656], [-2.894, -6.396, 10.749], [-5.407, -3.022, 10.783], [-5.412, -9.75, 10.798], [-5.352, -5.681, 11.232], [-2.832, -2.327, 11.232], [-2.817, -9.046, 11.259], [-4.587, -1.037, 11.406], [-2.066, -4.39, 11.388], [-4.592, -7.747, 11.418], [-2.019, -5.639, 12.672], [-4.533, -2.28, 12.69], [-4.535, -8.993, 12.693], [-3.775, -4.344, 12.849], [-1.252, -0.988, 12.863], [-6.299, -7.704, 12.852], [-3.714, -6.996, 13.303], [-1.2, -3.642, 13.297], [-3.715, -0.289, 13.31], [-5.48, -5.707, 13.459], [-2.96, -2.353, 13.468], [-2.961, -9.066, 13.48], [-5.422, -6.949, 14.738], [-2.906, -3.591, 14.751], [-0.386, -0.237, 14.76], [-2.151, -5.655, 14.908], [-4.666, -2.302, 14.922], [-4.67, -9.018, 14.916], [-7.12, -8.311, 15.366], [-4.614, -4.956, 15.356], [-2.091, -1.6, 15.37], [-3.849, -7.022, 15.526], [-1.333, -3.664, 15.529], [-3.847, -0.305, 15.547]]}}], "notes_on_the_results": {"notes": ["the chemical potentials given are in the middle of the range that the two crystals allow; the search could add or remove atoms at those, as if from a reservoir, and the interface energy includes what that gained; had the two crystals been their only source, with pure elements left over, the same cells would give about 5.5 J/m², or less if those elements reacted in turn"]}, "run_times": ["structure search with the learned potential PET-MAD, 2 runs (165 to 232 atoms): 852 to 1,358 s each on 16 vCPUs (AMD EPYC).", "r²SCAN relaxation in our DFT code, 2 runs (165 to 232 atoms): 260 to 744 s each on 16 vCPUs (AMD EPYC, Intel Xeon).", "r²SCAN single point in our DFT code (165 atoms): 295 s on 16 vCPUs (AMD EPYC).", "r²SCAN single point in our DFT code (232 atoms): 221 s on 16 vCPUs (AMD EPYC)."]}